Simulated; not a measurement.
{"formula": "La2PtCu", "space_group": "Pmc2_1", "property": "Bader charges", "method": {"name": "r²SCAN, with Bader's analysis of the density", "program": "our DFT code", "known_error": "In our tests on over 100 crystals, our DFT code's and VASP's mean charges of an element differed by 0.01 e in the median, and by about 0.3 e at most, in perchlorates, where our DFT code's match a calculation with all the electrons."}, "notes": ["A Bader charge is not an oxidation state: in a salt it's usually smaller, and in an alloy it also counts how the atoms share the space.", "Our own script averages the atoms' charges, and gives any maximum of the density on a bond between two like atoms of a non-metal or metalloid to those atoms.", "Electrons between the atoms, as in an electride, count as an atom's unless the density has a maximum there.", "The values leave out spin–orbit coupling."], "values": {"mean_charges_e": {"La": 1.33, "Pt": -1.72, "Cu": -0.93}, "mean_basin_volumes_Å3": {"La": 24.1, "Pt": 29.7, "Cu": 22.6}}, "structure": {"cell": {"a": 4.594, "b": 5.777, "c": 7.576}, "sites": [["La", "2a", 0, 0.1222, 0], ["La", "2b", 0.5, 0.3875, 0.3701], ["Pt", "2a", 0, 0.3783, 0.6459], ["Cu", "2b", 0.5, 0.1188, 0.7216]], "relaxed_in": "r²SCAN", "starting_structure": "a calculated one from the Open Quantum Materials Database"}, "ground_state": {"method": "r²SCAN", "program": "our DFT code", "energy_above_hull_meV_per_atom": 13, "magnetic_order": "none"}, "run_times": {"this_property": ["Our DFT code, r²SCAN single point with Bader charges (8 atoms, 480 k-points): 76 s on 4 vCPUs (AMD EPYC)."]}}